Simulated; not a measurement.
{"formula": "Ba5P9", "space_group": "Fdd2", "property": "Bader charges", "method": {"name": "r²SCAN+rVV10, with Bader's analysis of the density", "program": "our DFT code", "known_error": "In our tests on over 100 crystals, our DFT code's and VASP's mean charges of an element differed by 0.01 e in the median, and by about 0.3 e at most, in perchlorates, where our DFT code's match a calculation with all the electrons."}, "notes": ["Sites are numbered by element in the order of the structure's list, and are given only where an element's atoms differ by 0.05 e or more.", "A Bader charge is not an oxidation state: in a salt it's usually smaller, and in an alloy it also counts how the atoms share the space.", "Our own script averages the atoms' charges, and gives any maximum of the density on a bond between two like atoms of a non-metal or metalloid to those atoms.", "Electrons between the atoms, as in an electride, count as an atom's unless the density has a maximum there."], "values": {"mean_charges_e": {"Ba": 1.34, "P": -0.75}, "charges_of_unlike_sites_e": {"P1": -0.61, "P2": -0.68, "P3": -0.62, "P4": -1.1, "P5": -0.65}, "mean_basin_volumes_Å3": {"Ba": 27.4, "P": 27.2}}, "structure": {"cell": {"a": 15.687, "b": 18.969, "c": 10.256}, "sites": [["Ba", "8a", 0, 0, 0], ["Ba", "16b", 0.0125, 0.1828, 0.7677], ["Ba", "16b", 0.0155, 0.1088, 0.3641], ["P", "8a", 0, 0, 0.6165], ["P", "16b", 0.04, 0.3238, 0.5917], ["P", "16b", 0.0979, 0.1754, 0.0594], ["P", "16b", 0.1058, 0.2394, 0.491], ["P", "16b", 0.1145, 0.0284, 0.73]], "relaxed_in": "r²SCAN+rVV10", "starting_structure": "a measured one from the Crystallography Open Database"}, "ground_state": {"method": "r²SCAN+rVV10", "program": "our DFT code", "energy_above_hull_meV_per_atom": 0, "magnetic_order": "none"}, "run_times": {"this_property": ["Our DFT code, r²SCAN+rVV10 single point with Bader charges (28 atoms, 135 k-points): 36 s on 16 vCPUs (AMD EPYC)."]}}